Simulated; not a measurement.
{"formula": "W2MoSe2S4", "space_group": "P-6m2", "property": "surface energy and band edges", "of": {"face": "(0 0 0 1)", "termination": "S, with W at 1.55 Å, S at 3.10 Å and Se at 6.28 Å beneath it as cut"}, "method": {"name": "r²SCAN+rVV10 on a slab, with HSE06 for the band edges that are marked so", "program": "dft", "known_error": "In our tests on ten faces, ionisation energies were on average 0.4 eV off in HSE06 and 0.8 in r²SCAN, and up to 1.1 and 1.7 too low (MgO), and seven faces' affinities 0.3 and 0.4 eV off on average, and up to 0.9 and 1.2; the surface energy is untested."}, "notes": ["Layers, chains or molecules can stay where the learned potential left them, with forces under the limit, so the outer atoms' moves are unsure.", "The cut breaks no bond between nearest neighbours.", "The slab is bare and stoichiometric. A learned potential (PET-OMat) chose its cut and starting positions, from which r²SCAN+rVV10 relaxed it, with its middle held. A reconstruction may have been missed.", "The values leave out spin–orbit coupling.", "The remaining notes are on the crystal's structure and ground state.", "The gap in r²SCAN+rVV10 is typically 20 to 30% too narrow, by our tests."], "structure": {"cell": {"a": 3.21, "c": 19.655}, "sites": [["W", "2g", 0, 0, 0.327], ["Mo", "1c", "1/3", "2/3", 0], ["Se", "2g", 0, 0, 0.086], ["S", "2h", "1/3", "2/3", 0.2481], ["S", "2h", "1/3", "2/3", 0.4058]], "relaxed_in": "r²SCAN+rVV10", "starting_structure": "a calculated one from the Alexandria database", "slab": {"atoms": 18, "thickness_A": 39.3, "surface_cell": {"a": 3.21, "b": 3.21, "gamma": 120.0}}}, "values": {"surface_energy_J_per_m2": 0.13, "cleavage_energy_meV_per_A2": 15.7, "ionisation_energy_eV": 5.35, "electron_affinity_eV": 4.23, "ionisation_energy_hse06_eV": 5.52, "electron_affinity_hse06_eV": 4.04, "gap_at_face_eV": 1.12, "tensile_surface_stress_averaged_over_directions_N_per_m": 0.0, "outer_atoms_move_out_from_slab_middle_A": {"S": 0.0}}, "ground_state": {"method": "r²SCAN+rVV10", "program": "dft", "energy_above_hull_meV_per_atom": 20, "magnetic_order": "none"}, "run_times": {"this_property": ["The learned potential PET-OMat, first guess at the structure, which DFT may not use (9 atoms): 12 s on 4 vCPUs (AMD EPYC).", "The learned potential PET-OMat, screening and relaxations of candidate slabs (at most 128 atoms, 15 faces): 3.6 min on 16 vCPUs (Intel Xeon).", "r²SCAN+rVV10 relaxation in a fixed cell, 2 runs (25 k-points, cell with vacuum, 2 steps): 12 s (9 atoms) and 23 s (18 atoms) on 4 vCPUs (Intel Xeon).", "r²SCAN+rVV10 single point, 4 runs: from 10 s (9 atoms, 16 k-points, cell with vacuum) to 27 s (18 atoms, 49 k-points, cell with vacuum) on 4 vCPUs (Intel Xeon), summing to 61 s.", "r²SCAN+rVV10 single point with band energies (18 atoms, 49 k-points, bands at 19 k-points, cell with vacuum): 14 s on 16 vCPUs (Intel Xeon).", "r²SCAN+rVV10 single point with band energies, 2 runs (9 atoms, bands at 1 k-point): 12 s (98 k-points) and 15 s (162 k-points) on 4 vCPUs (Intel Xeon).", "HSE06 single point with band energies (9 atoms, 162 k-points, bands at 1 k-point): 61 s on 16 vCPUs (AMD EPYC).", "HSE06 single point (9 atoms, 16 k-points, cell with vacuum): 8 s on 16 vCPUs (Intel Xeon).", "Together these used 89 vCPU-minutes."]}}